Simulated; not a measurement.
{"formula": "Rb2Al(IO3)6", "space_group": "R-3", "property": "electric field gradients and quadrupole couplings", "method": {"name": "r²SCAN", "program": "dft", "known_error": "In our tests on 74 crystals, none a known magnet or with a U, 83 quadrupole couplings lay typically 10% from the measured ones, but small ones can be far off, and in four salts with nearly degenerate d orbitals Fe's Mössbauer splittings were mostly 1.6 to 3 times too large."}, "notes": ["The gradients are for atoms at rest. Vzz is the tensor's principal value of largest size. A coupling is the size of eQVzz/h, for the isotope's tabulated quadrupole moment Q (Stone, IAEA, INDC(NDS)-0833, 2021). A site's number counts its element's sites in the structure's order.", "Spin–orbit coupling is left out, which can move the gradients at and beside I. In our tests it moved some heavy elements' by next to nothing, and Bi's in Bi₂Se₃ by over half.", "The gradients are those of the magnetic state, whose order, uneven filling of the orbitals or slight distortion can give a site a gradient or an asymmetry that the structure's symmetry forbids. Where it makes a site's atoms differ, the largest is given. An NQR line leaves out the hyperfine field of that order, which would split it.", "The remaining notes are on the crystal's structure and ground state.", "Without a U, r²SCAN can turn an insulating oxide or halide with moments into a metal.", "r²SCAN can give a metal moments that are too large, or that the real one lacks, and can choose the wrong order."], "caution": "Some of these results are doubtful; see the notes after them.", "structure": {"cell": {"a": 11.389, "c": 11.278}, "sites": [["Rb", "6c", 0, 0, 0.3332], ["Al", "3a", 0, 0, 0], ["I", "18f", 0.0269, 0.4115, 0.7737], ["O", "18f", 0.0406, 0.5681, 0.3668], ["O", "18f", 0.0626, 0.1511, 0.1038], ["O", "18f", 0.061, 0.5377, 0.1243]], "relaxed_in": "r²SCAN", "starting_structure": "a guess, made by putting other elements into another crystal's structure, and relaxing or resizing it with learned potentials"}, "values": {"sites": {"Rb": {"Vzz_1e21_V_per_m2": 2.21, "asymmetry": 0.0, "isotope": "87Rb", "quadrupole_coupling_size_MHz": 7.14, "highest_NQR_line_MHz": 3.57}, "Al": {"Vzz_1e21_V_per_m2": -0.08, "asymmetry": 0.0, "isotope": "27Al", "quadrupole_coupling_size_MHz": 0.301, "highest_NQR_line_MHz": 0.09}, "I": {"Vzz_1e21_V_per_m2": -51.7, "asymmetry": 0.24, "Vzz_axis": "at 54° to its shortest bond (to O)", "isotope": "127I", "quadrupole_coupling_size_MHz": 860, "highest_NQR_line_MHz": 255}, "O1": {"Vzz_1e21_V_per_m2": 13.3, "asymmetry": 0.31, "isotope": "17O", "quadrupole_coupling_size_MHz": 8.22, "highest_NQR_line_MHz": 2.42}, "O2": {"Vzz_1e21_V_per_m2": 14.3, "asymmetry": 0.16, "isotope": "17O", "quadrupole_coupling_size_MHz": 8.82, "highest_NQR_line_MHz": 2.63}, "O3": {"Vzz_1e21_V_per_m2": 15.8, "asymmetry": 0.13, "isotope": "17O", "quadrupole_coupling_size_MHz": 9.78, "highest_NQR_line_MHz": 2.93}}}, "ground_state": {"method": "r²SCAN", "program": "dft", "energy_above_hull_meV_per_atom": 16, "magnetic_order": "ferromagnetic", "kind_of_order_is_decided_in_this_method": false}, "notes_on_the_results": {"notes": ["By Löwdin's projections, I's p orbital along the axis of Vzz holds 1.14 electrons, and the two across it 0.84 each on average. These counts move charge from anions to cations, so they compare only between sites with like neighbours, and to about 0.03 electron. In our tests such counts followed large changes of a gradient, but not always those of about 10%.", "At Rb, Al, O1, O2 and O3, a coarser mesh of k-points may change the gradient by up to a quarter, or by 0.04 × 10²¹ V/m² where it is small.", "The remaining notes are on the crystal's structure and ground state.", "The magnetic order is undecided, since no order with opposed spins was tried.", "The ground state's Fermi level lies about 0.1 eV below a gap of about 3.7 eV, with 1 hole between them for every 27 atoms. A functional without exact exchange, or a high symmetry, can spread out a carrier that the real crystal traps."]}, "run_times": {"this_property": ["r²SCAN single point with electric field gradients, 2 runs (27 atoms, spin-polarised): 86 s (162 k-points) and 88 s (275 k-points) on 16 vCPUs (Intel Xeon).", "r²SCAN single point (27 atoms, 250 k-points, spin-polarised): 2.2 min on 16 vCPUs (Intel Xeon).", "Together these used 82 vCPU-minutes."]}}